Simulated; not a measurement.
{"material": "ZrO2 with Nb on 6.25% of the cation sites and N on 3.12% of the anion sites, stress-free", "series": ["Fluorite oxides with 2 Nb on cation sites and 2 N on anion sites, in a cell of 32 formula units, stress-free: the host changes", "ZrO2 with n Nb on cation sites and n N on anion sites, in a cell of 32 formula units, stress-free: the number n changes", "ZrO2 with 2 X on cation sites and 2 N on anion sites, in a cell of 32 formula units, stress-free: the element X changes"], "method": "Plane-wave PAW DFT in our DFT code, with static nuclei, in a neutral periodic cell of 32 formula units, Zr30Nb2O62N2. Structures were searched with the learned potential PET-MAD, which also proposed the steps, and relaxed on r²SCAN+rVV10's forces at the k-point (¼, ¼, ¼). Values in r²SCAN, PBEsol and LDA are each relaxed again in that functional, on its own lattice, and HSE06's are single points on the r²SCAN+rVV10 structures. Energies, gaps and charges are taken on four k-points that include Γ, after a search for lower electronic states, which also tries spin in the main method, and in the others if the gap is narrow. A gap is between the last filled and the first empty level there, a defect's included. The smooth cutoff is centred at 570 eV, or 510 eV in HSE06. The cell's edges are free and its angles held, but for the monoclinic phase's own. The polar phase's long axis is a, its polar and spacer layers alternate along b, and its polar axis is c. Space groups are those of the pure oxides. Each phase was tested for a plateau by relaxing its atoms further, towards 0.001 eV/Å, and then its cell if they moved, and any fall of over 0.5 meV per formula unit was kept. The cations are in one fixed quasi-random arrangement. Coordinations are Hoppe's effective ones, with their weighted bond lengths. PET-MAD tried each compensating vacancy or guest anion on each site in turn, separately in each stress-free phase. The search for the tetragonal phase leans against forms in which Hf and Zr lose their eighth bond, and of two searches for a sevenfold phase, one that keeps it whole is preferred to one that half collapses. Two cells' levels are lined up by the mean electrostatic potential at their O atoms. There is no vibrational, surface or interface energy.", "known_errors": ["The checks against measurements give mean differences, for r²SCAN+rVV10 unless another method is named. Our marks were set beforehand. A value's is in brackets, and changes between compositions or stresses have to be within 50% of their size, with 80% going the right way.", "The polar phase's lattice constants, against measured ones of HfO2 with Ce, Y or Zr and of ZrO2: 0.6% off on 16 values (mark 1%). This met our marks.", "The HSE06 gap, against a film of Hf0.5Zr0.5O2: 6% too high on 1 value (mark 10%). This met our marks.", "The tetragonal phase's energy over the monoclinic's at 0 K, against the heats of that change in hot HfO2 and ZrO2: 28% too high on 2 values (mark 30%); the change is 98% off. This missed our marks.", "Whether the dopants with which one lab found a high remanent polarisation (Y, La, Sr, Ba, Nd, Sm and Er) favour polar over monoclinic HfO2, at 6.25%, more than those with a low one (Al, Ga, In, Mg, Co and Ni): 42 of 42 pairs go the right way. This met our marks. The order within either group wasn't tested.", "Which way HfO2's phases move with more Y, Sr, Ba, Mg or Ce, against experiment: 5 of 6 go the right way. This met our marks. The wrong one is Mg's.", "Other dopants weren't checked, nor the effects of vacancies or strain.", "VASP's r²SCAN+rVV10 differs by 6% on 23 energies (of 36 meV per formula unit on average).", "In undoped crystals, on 33 energies (of 47 meV per formula unit on average), the differences from the RPA are 6% for r²SCAN+rVV10, 33% for r²SCAN, 13% for PBEsol, 35% for LDA and 50% for HSE06.", "A doped cell's stress-free phases are searched twice, the second time harder. So a lower form may remain.", "Another quasi-random arrangement of the dopants changed 84 energies between phases by 24% on average, and 28 meV per formula unit at most."], "energy_over_the_polar_phase_meV_per_formula_unit": {"monoclinic (P2₁/c)": {"r²SCAN+rVV10": -40.3, "r²SCAN": -56.1, "PBEsol": -59.1, "LDA": -46.9, "HSE06": -68.5, "methods_agree_on_the_sign": "yes"}, "antipolar orthorhombic (Pbca)": {"r²SCAN+rVV10": -10.1, "r²SCAN": -5.6, "PBEsol": -6.9, "LDA": -9.4, "HSE06": -2.8, "methods_agree_on_the_sign": "yes"}, "tetragonal (P4₂/nmc)": {"r²SCAN+rVV10": 22.0, "r²SCAN": 24.0, "PBEsol": 23.7, "LDA": 10.8, "HSE06": 25.4, "methods_agree_on_the_sign": "yes"}}, "lowest_of_these": {"r²SCAN+rVV10": "monoclinic", "r²SCAN": "monoclinic", "PBEsol": "monoclinic", "LDA": "monoclinic", "HSE06": "monoclinic"}, "r²SCAN+rVV10_over_the_polar_phase_in_two_other_quasi_random_arrangements_searched_once_meV_per_formula_unit": [{"monoclinic": -41.0, "antipolar": -16.0, "tetragonal": 29.3}, {"monoclinic": -37.9, "antipolar": -9.3, "tetragonal": 23.5}], "changes": {"from": "ZrO2, stress-free", "the monoclinic (P2₁/c) phase's energy over the polar phase's, in meV per formula unit": {"r²SCAN+rVV10": -6.1, "r²SCAN": -5.7, "PBEsol": -6.4, "LDA": -7.4, "HSE06": -5.8, "methods_agree_on_the_sign": "yes"}, "the antipolar orthorhombic (Pbca) phase's energy over the polar phase's, in meV per formula unit": {"r²SCAN+rVV10": 3.7, "r²SCAN": 4.4, "PBEsol": 4.3, "LDA": 3.8, "HSE06": 4.6, "methods_agree_on_the_sign": "yes"}, "the tetragonal (P4₂/nmc) phase's energy over the polar phase's, in meV per formula unit": {"r²SCAN+rVV10": -4.8, "r²SCAN": -6.4, "PBEsol": -2.3, "LDA": 0.7, "HSE06": -6.3, "methods_agree_on_the_sign": "too close to tell"}, "the polar phase's gap, in eV": {"r²SCAN+rVV10": -0.88, "r²SCAN": -0.85, "PBEsol": -0.76, "LDA": -0.79, "HSE06": -1.03, "methods_agree_on_the_sign": "yes"}, "the polar phase's last filled and first empty levels, in eV": {"HSE06": [0.43, -0.59]}}, "phases": {"polar orthorhombic (Pca2₁)": {"search": "PET-MAD relaxed 171 starts, of which 171 kept this phase, and r²SCAN+rVV10 refined 18.", "r²SCAN+rVV10": {"a_b_c_A": [5.27, 5.05, 5.08], "volume_per_cation_site_A3": 33.8, "by_element": {"Nb": {"coordination": 6.2, "bond_A": 2.052, "bader_charge_e": 2.78}, "Zr": {"coordination": 6.7, "bond_A": 2.147, "bader_charge_e": 2.68}, "O": {"coordination": 3.4, "bond_A": 2.14, "bader_charge_e": -1.34}, "N": {"coordination": 3.3, "bond_A": 2.089, "bader_charge_e": -1.57}}, "mean_anion_shifts_from_fluorite_A": {"tetragonal_along_a": 0.363, "polar_along_c": 0.282, "antipolar_along_c": 0.278}, "rms_shift_from_the_pure_phase_A": 0.05}, "r²SCAN": {"a_b_c_A": [5.287, 5.061, 5.094]}, "PBEsol": {"a_b_c_A": [5.254, 5.039, 5.067]}, "LDA": {"a_b_c_A": [5.21, 5.005, 5.028]}, "gap_eV": {"r²SCAN+rVV10": 3.52, "r²SCAN": 3.55, "PBEsol": 3.11, "LDA": 3.11, "HSE06": 4.49}, "lowest_sites_found": [{"what": "N", "bonded_sites": ["Nb", "Zr", "Zr", "Zr"], "nearest_dopant_A": 2.2}, {"what": "N", "bonded_sites": ["Nb", "Zr", "Zr", "Zr"], "nearest_dopant_A": 2.2}]}, "monoclinic (P2₁/c)": {"search": "PET-MAD relaxed 171 starts, of which 171 kept this phase, and r²SCAN+rVV10 refined 18.", "r²SCAN+rVV10": {"a_b_c_A": [5.299, 5.121, 5.215], "angles_deg": [90.0, 90.0, 99.2], "volume_per_cation_site_A3": 34.92, "by_element": {"Nb": {"coordination": 6.2, "bond_A": 2.056, "bader_charge_e": 2.77}, "Zr": {"coordination": 6.7, "bond_A": 2.142, "bader_charge_e": 2.68}, "O": {"coordination": 3.4, "bond_A": 2.138, "bader_charge_e": -1.33}, "N": {"coordination": 3.4, "bond_A": 2.113, "bader_charge_e": -1.59}}}, "r²SCAN": {"a_b_c_A": [5.334, 5.144, 5.21], "angles_deg": [90.0, 90.0, 99.4]}, "PBEsol": {"a_b_c_A": [5.297, 5.119, 5.197], "angles_deg": [90.0, 90.0, 99.7]}, "LDA": {"a_b_c_A": [5.245, 5.078, 5.167], "angles_deg": [90.0, 90.0, 99.6]}, "gap_eV": {"r²SCAN+rVV10": 3.46, "r²SCAN": 3.49, "PBEsol": 3.06, "LDA": 3.05, "HSE06": 4.42}, "last_filled_and_first_empty_levels'_shifts_from_the_polar_phase_eV": {"HSE06": [-0.04, -0.11]}, "lowest_sites_found": [{"what": "N", "bonded_sites": ["Nb", "Zr", "Zr", "Zr"], "nearest_dopant_A": 2.2}, {"what": "N", "bonded_sites": ["Nb", "Zr", "Zr", "Zr"], "nearest_dopant_A": 2.2}]}, "antipolar orthorhombic (Pbca)": {"search": "PET-MAD relaxed 171 starts, of which 171 kept this phase, and r²SCAN+rVV10 refined 17.", "r²SCAN+rVV10": {"a_b_c_A": [5.255, 5.023, 5.078], "volume_per_cation_site_A3": 33.51, "by_element": {"Nb": {"coordination": 6.2, "bond_A": 2.06, "bader_charge_e": 2.74}, "Zr": {"coordination": 6.8, "bond_A": 2.151, "bader_charge_e": 2.69}, "O": {"coordination": 3.4, "bond_A": 2.145, "bader_charge_e": -1.34}, "N": {"coordination": 2.8, "bond_A": 2.021, "bader_charge_e": -1.52}}}, "r²SCAN": {"a_b_c_A": [5.264, 5.036, 5.092]}, "PBEsol": {"a_b_c_A": [5.243, 5.013, 5.065]}, "LDA": {"a_b_c_A": [5.206, 4.977, 5.024]}, "gap_eV": {"r²SCAN+rVV10": 3.28, "r²SCAN": 3.28, "PBEsol": 2.87, "LDA": 2.87, "HSE06": 4.22}, "last_filled_and_first_empty_levels'_shifts_from_the_polar_phase_eV": {"HSE06": [0.18, -0.09]}, "lowest_sites_found": [{"what": "N", "bonded_sites": ["Nb", "Zr", "Zr", "Zr"], "nearest_dopant_A": 2.2}, {"what": "N", "bonded_sites": ["Nb", "Zr", "Zr"], "nearest_dopant_A": 2.0}]}, "tetragonal (P4₂/nmc)": {"search": "PET-MAD relaxed 171 starts, of which 171 kept this phase, and r²SCAN+rVV10 refined 18.", "r²SCAN+rVV10": {"a_b_c_A": [5.209, 5.079, 5.081], "volume_per_cation_site_A3": 33.6, "by_element": {"Nb": {"coordination": 4.4, "bond_A": 1.948, "bader_charge_e": 2.73}, "Zr": {"coordination": 6.6, "bond_A": 2.154, "bader_charge_e": 2.69}, "O": {"coordination": 3.2, "bond_A": 2.144, "bader_charge_e": -1.34}, "N": {"coordination": 2.5, "bond_A": 2.02, "bader_charge_e": -1.55}}, "rms_shift_from_the_pure_phase_A": 0.1, "share_of_Hf_and_Zr_with_eight_bonds_of_those_that_vacancies_allow": 1}, "r²SCAN": {"a_b_c_A": [5.237, 5.091, 5.092]}, "PBEsol": {"a_b_c_A": [5.182, 5.066, 5.068]}, "LDA": {"a_b_c_A": [5.111, 5.027, 5.031]}, "gap_eV": {"r²SCAN+rVV10": 3.75, "r²SCAN": 3.78, "PBEsol": 3.33, "LDA": 3.31, "HSE06": 4.74}, "last_filled_and_first_empty_levels'_shifts_from_the_polar_phase_eV": {"HSE06": [-0.08, 0.17]}, "lowest_sites_found": [{"what": "N", "bonded_sites": ["Nb", "Zr", "Zr", "Zr"], "nearest_dopant_A": 2.1}, {"what": "N", "bonded_sites": ["Nb", "Zr", "Zr", "Zr"], "nearest_dopant_A": 2.1}]}, "non-polar orthorhombic (Pbcn)": {"search": "PET-MAD relaxed 187 starts, of which 181 kept this phase, and r²SCAN+rVV10 refined 12.", "not_found": "In r²SCAN+rVV10 it relaxed to a structure nearer to the tetragonal phase. It ended 0.10 Å rms from the pure tetragonal phase, with 0 atoms over 0.7 Å from its sites, and 4% of the way to the monoclinic phase. That end lies at +22.0 meV per formula unit from the polar phase."}}, "r²SCAN+rVV10_structure_of_the_polar_phase": {"cell_A": [[10.54, 0.0, 0.0], [0.0, 10.099, 0.0], [0.0, 0.0, 10.16]], "fractional_positions": {"Nb": "0.0090 0.0152 0.0035; 0.2412 0.5146 0.2542", "Zr": "0.0154 0.0080 0.4996; 0.9858 0.2400 0.2485; 0.9834 0.2417 0.7473; 0.0164 0.5061 0.0027; 0.0140 0.5064 0.4987; 0.9850 0.7426 0.2510; 0.9854 0.7412 0.7495; 0.2355 0.0071 0.2493; 0.2338 0.0057 0.7521; 0.2646 0.2431 0.0005; 0.2652 0.2407 0.5001; 0.2345 0.5089 0.7492; 0.2657 0.7437 0.9984; 0.2654 0.7383 0.4975; 0.5146 0.0095 0.0021; 0.5147 0.0077 0.4995; 0.4871 0.2434 0.2529; 0.4840 0.2417 0.7494; 0.5165 0.5083 0.9982; 0.5146 0.5089 0.4986; 0.4833 0.7380 0.2496; 0.4843 0.7410 0.7489; 0.7357 0.0090 0.2483; 0.7331 0.0081 0.7484; 0.7677 0.2383 0.9995; 0.7649 0.2407 0.4988; 0.7355 0.5081 0.2496; 0.7351 0.5088 0.7518; 0.7641 0.7438 0.0024; 0.7647 0.7413 0.4999", "O": "0.1371 0.1413 0.1252; 0.1162 0.1421 0.3760; 0.1342 0.1433 0.6279; 0.1081 0.1416 0.8812; 0.0681 0.4095 0.1793; 0.1840 0.4079 0.4226; 0.0680 0.4084 0.6764; 0.1827 0.4083 0.9271; 0.1429 0.6395 0.1313; 0.1143 0.6391 0.3741; 0.1330 0.6440 0.6258; 0.1145 0.6455 0.8789; 0.0666 0.9073 0.1711; 0.1805 0.9055 0.4239; 0.0664 0.9090 0.6790; 0.1828 0.9126 0.9324; 0.3852 0.1137 0.1269; 0.3650 0.1049 0.3755; 0.3836 0.1049 0.6263; 0.3624 0.1085 0.8767; 0.3138 0.3516 0.1859; 0.4359 0.3348 0.4363; 0.3159 0.3406 0.6805; 0.4328 0.3402 0.9325; 0.3837 0.6054 0.1213; 0.3838 0.6058 0.6251; 0.3654 0.6069 0.8738; 0.3192 0.8430 0.1761; 0.4327 0.8394 0.4299; 0.3158 0.8399 0.6803; 0.4332 0.8421 0.9285; 0.6344 0.1460 0.1258; 0.6160 0.1431 0.3748; 0.6331 0.1448 0.6251; 0.6148 0.1436 0.8755; 0.5655 0.4112 0.1812; 0.6827 0.4089 0.4284; 0.5661 0.4110 0.6835; 0.6848 0.4111 0.9321; 0.6349 0.6435 0.1248; 0.6168 0.6450 0.3754; 0.6343 0.6434 0.6255; 0.6155 0.6457 0.8756; 0.5662 0.9106 0.1803; 0.6844 0.9108 0.4335; 0.5661 0.9096 0.6800; 0.6838 0.9112 0.9313; 0.8659 0.1054 0.3754; 0.8832 0.1056 0.6238; 0.8667 0.1056 0.8710; 0.8178 0.3408 0.1792; 0.9330 0.3387 0.4307; 0.8161 0.3404 0.6793; 0.9321 0.3442 0.9251; 0.8876 0.6079 0.1259; 0.8654 0.6049 0.3761; 0.8848 0.6054 0.6263; 0.8654 0.6138 0.8770; 0.8143 0.8356 0.1861; 0.9342 0.8388 0.4309; 0.8170 0.8394 0.6830; 0.9361 0.8532 0.9357", "N": "0.3607 0.5992 0.3694; 0.8907 0.1003 0.1195"}}, "run_times": ["one phase's search with PET-MAD, and its r²SCAN+rVV10 relaxations in our DFT code, 20 runs (96 atoms): 742 to 5,554 s each on 8 vCPUs (AMD EPYC 9755).", "tighter r²SCAN+rVV10 relaxations of the phases in our DFT code, 12 runs (96 atoms): 42 to 81 s each on 8 vCPUs (AMD EPYC 9755).", "r²SCAN+rVV10 single points in our DFT code, with a search for lower electronic states and Bader charges (96 atoms): 1,483 s on 8 vCPUs (AMD EPYC 9755).", "the phases, bands and saddle relaxed again in r²SCAN, in our DFT code, with steps from PET-MAD (96 atoms): 1,319 s on 8 vCPUs (AMD EPYC 9755).", "tighter r²SCAN relaxations of the phases in our DFT code (96 atoms): 203 s on 8 vCPUs (AMD EPYC 9755).", "r²SCAN single points in our DFT code, with a search for lower electronic states (96 atoms): 703 s on 8 vCPUs (AMD EPYC 9755).", "the phases, bands and saddle relaxed again in PBEsol, in our DFT code, with steps from PET-MAD (96 atoms): 1,060 s on 8 vCPUs (AMD EPYC 9755).", "tighter PBEsol relaxations of the phases in our DFT code (96 atoms): 160 s on 8 vCPUs (AMD EPYC 9755).", "PBEsol single points in our DFT code, with a search for lower electronic states (96 atoms): 163 s on 8 vCPUs (AMD EPYC 9755).", "the phases, bands and saddle relaxed again in LDA, in our DFT code, with steps from PET-MAD (96 atoms): 2,143 s on 8 vCPUs (AMD EPYC 9755).", "tighter LDA relaxations of the phases in our DFT code (96 atoms): 168 s on 8 vCPUs (AMD EPYC 9755).", "LDA single points in our DFT code, with a search for lower electronic states (96 atoms): 191 s on 8 vCPUs (AMD EPYC 9755).", "HSE06 single points in our DFT code, with a search for lower electronic states, 2 runs (96 atoms): 56 to 61 s each on one H100.", "r²SCAN+rVV10 single points in our DFT code, with a search for lower electronic states, 3 runs (96 atoms): 170 to 194 s each on 8 vCPUs (AMD EPYC 9755)."]}